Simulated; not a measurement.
{"formula": "Nb9VO25", "space_group": "I-4", "property": "electric field gradients and quadrupole couplings", "method": {"name": "r²SCAN", "program": "dft", "known_error": "In our tests on 74 crystals, 83 quadrupole couplings of various elements lay typically 10% from the measured ones, and within 25% four times in five, though small ones can be far off."}, "notes": ["The gradients are for atoms at rest. Vzz is the tensor's principal value of largest size. A coupling is the size of eQVzz/h, for the isotope's tabulated quadrupole moment Q (Stone, IAEA, INDC(NDS)-0833, 2021). A site's number counts its element's sites in the structure's order.", "The remaining notes are on the crystal's structure and ground state.", "In our tests on thirteen oxides of pentavalent V, the gap in r²SCAN was from 13% narrower than the measured one to 30% wider, and more often wider."], "caution": "Some of these results are doubtful; see the notes after them.", "structure": {"cell": {"a": 15.79, "c": 3.818}, "sites": [["Nb", "2a", 0, 0, 0], ["Nb", "8g", 0.106, 0.2183, 0.0002], ["Nb", "8g", 0.1161, 0.6752, 0.992], ["V", "2c", 0, 0.5, 0.25], ["O", "2b", 0, 0, 0.5], ["O", "8g", 0.012, 0.7204, 0.9924], ["O", "8g", 0.0515, 0.116, 0.0013], ["O", "8g", 0.055, 0.4271, 0.4894], ["O", "8g", 0.112, 0.2513, 0.4979], ["O", "8g", 0.1473, 0.6584, 0.5012], ["O", "8g", 0.1764, 0.783, 0.0076]], "relaxed_in": "r²SCAN", "starting_structure": "a calculated one from the Materials Project"}, "values": {"sites": {"Nb1": {"Vzz_1e21_V_per_m2": -15.2, "asymmetry": 0.0, "Vzz_axis": "along c (towards a neighbouring O)", "isotope": "93Nb", "quadrupole_coupling_size_MHz": 117, "highest_NQR_line_MHz": 19.6}, "Nb2": {"Vzz_1e21_V_per_m2": -4.26, "asymmetry": 0.79, "Vzz_axis": "at right angles to c (towards a neighbouring O)", "isotope": "93Nb", "quadrupole_coupling_size_MHz": 33.0, "highest_NQR_line_MHz": 5.21}, "Nb3": {"Vzz_1e21_V_per_m2": -3.79, "asymmetry": 0.53, "Vzz_axis": "at right angles to c (towards a neighbouring O)", "isotope": "93Nb", "quadrupole_coupling_size_MHz": 29.3, "highest_NQR_line_MHz": 4.77}, "V": {"Vzz_1e21_V_per_m2": 4.03, "asymmetry": 0.0, "isotope": "51V", "quadrupole_coupling_size_MHz": 5.06, "highest_NQR_line_MHz": 1.09}, "O1": {"Vzz_1e21_V_per_m2": -1.32, "asymmetry": 0.0, "isotope": "17O", "quadrupole_coupling_size_MHz": 0.816, "highest_NQR_line_MHz": 0.245}, "O2": {"Vzz_1e21_V_per_m2": -1.18, "asymmetry": 0.13, "isotope": "17O", "quadrupole_coupling_size_MHz": 0.728, "highest_NQR_line_MHz": 0.218}, "O3": {"Vzz_1e21_V_per_m2": -1.42, "asymmetry": 0.8, "isotope": "17O", "quadrupole_coupling_size_MHz": 0.881, "highest_NQR_line_MHz": 0.241}, "O4": {"Vzz_1e21_V_per_m2": 3.2, "asymmetry": 0.36, "isotope": "17O", "quadrupole_coupling_size_MHz": 1.98, "highest_NQR_line_MHz": 0.581}, "O5": {"Vzz_1e21_V_per_m2": 3.82, "asymmetry": 0.66, "isotope": "17O", "quadrupole_coupling_size_MHz": 2.36, "highest_NQR_line_MHz": 0.662}, "O6": {"Vzz_1e21_V_per_m2": 3.4, "asymmetry": 0.66, "isotope": "17O", "quadrupole_coupling_size_MHz": 2.1, "highest_NQR_line_MHz": 0.589}, "O7": {"Vzz_1e21_V_per_m2": 1.56, "asymmetry": 0.83, "isotope": "17O", "quadrupole_coupling_size_MHz": 0.964, "highest_NQR_line_MHz": 0.262}}}, "ground_state": {"method": "r²SCAN", "program": "dft", "energy_above_hull_meV_per_atom": 0, "magnetic_order": "none"}, "notes_on_the_results": {"notes": ["By Löwdin's projections, Nb1's d orbitals hold 2.91 electrons, and dxy + dx²−y² − (dxz + dyz)/2 − dz² is −0.12, with z along the axis of Vzz; Nb2's d orbitals hold 2.98 electrons, and dxy + dx²−y² − (dxz + dyz)/2 − dz² is −0.01, with z along the axis of Vzz; Nb3's d orbitals hold 2.99 electrons, and dxy + dx²−y² − (dxz + dyz)/2 − dz² is +0.03, with z along the axis of Vzz. These counts move charge from anions to cations, so they compare only between sites with like neighbours, and to about 0.03 electron. A positive imbalance makes Vzz more positive, but uneven p orbitals, which aren't counted, often outweigh it.", "Where the asymmetry is near 1, Vzz's sign and axis say little."]}, "run_times": {"this_property": ["r²SCAN single point with electric field gradients (35 atoms, 80 k-points): 18 s on 16 vCPUs (AMD EPYC).", "r²SCAN single point (35 atoms, 80 k-points): 29 s on 16 vCPUs (AMD EPYC).", "Together these used 13 vCPU-minutes."]}}